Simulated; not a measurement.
{"formula": "In2UMoO8", "space_group": "Cmmm", "property": "lattice thermal conductivity", "of": {"temperature_K": 300}, "method": {"name": "harmonic phonons by finite displacements in r²SCAN+U", "program": "Our DFT code for the forces and phonopy 4.13 for the interpolation, with our own scripts for the force constants and sums", "known_error": "In our tests of r²SCAN, 11 of 136 crystals with a measured structure had an imaginary mode, and in 7 crystals whose lowest mode was at 20i to 73i cm⁻¹, VASP's lay within 9 cm⁻¹ of it."}, "notes": ["Its magnetic state has less symmetry than its space group, as has any distortion that comes with it, which can split modes, and where it makes two kinds of one named point, the softer is listed.", "Wavevectors q are in the reciprocal axes of the conventional cell.", "The vibrations are calculated without spin–orbit coupling, which can shift them with such heavy atoms.", "The remaining notes are on the crystal's structure and ground state.", "The gap in r²SCAN+U may be too narrow, but a U on Mo or W can also open a gap in a crystal that is really a metal.", "r²SCAN+U can choose the wrong magnetic order, or give one to a crystal that really has none."], "caution": "Some of these results are doubtful; see the notes after them.", "structure": {"cell": {"a": 6.807, "b": 7.002, "c": 6.566}, "sites": [["In", "4k", 0, 0, 0.2594], ["U", "2b", 0.5, 0, 0], ["Mo", "2c", 0.5, 0, 0.5], ["O", "4g", 0.198, 0, 0], ["O", "4h", 0.2103, 0, 0.5], ["O", "8n", 0, 0.3127, 0.251]], "relaxed_in": "r²SCAN+U (U = 1 eV on uranium and 2.7 eV on Mo)", "starting_structure": "a calculated one from the Alexandria database"}, "values": {"conductivity_W_per_m_K": null}, "ground_state": {"method": "r²SCAN+U", "program": "our DFT code", "energy_above_hull_meV_per_atom": 57, "magnetic_order": "antiferromagnetic"}, "notes_on_the_results": {"notes": ["No conductivity was calculated, since the Boltzmann equation needs every phonon to be real.", "There are imaginary modes at 8 of the 8 wavevectors that were calculated. The lowest calculated mode is 383i cm⁻¹ at the zone-boundary point q = (1, 0, 0). It has 98% of its kinetic energy on O, and moves the atoms mostly along c. O moves furthest. So the crystal, as calculated, would distort at 0 K.", "In a magnet with a gap, an imaginary mode of over half the spectrum's highest frequency may mean that the electrons' calculated state is itself unstable, or nearly so, to another order of charges or orbitals. Its size may then be far off, and it needn't show that the real crystal distorts."]}, "run_times": {"this_property": ["Our DFT code, r²SCAN+U single point, 102 runs (spin-polarised): from 67 s (24 atoms, 192 k-points) to 16 min (48 atoms, 96 k-points) on 16 vCPUs, summing to 13 h.", "Our DFT code, PBEsol+U single point, 4 runs (24 atoms, spin-polarised): from 19 s (16 k-points, light settings) to 28 s (30 k-points) on 4 vCPUs (Intel Xeon), summing to 89 s.", "Our DFT code, PBEsol+U single point, 2 runs (24 atoms, spin-polarised): 39 s (128 k-points) and 51 s (120 k-points) on 16 vCPUs (Intel Xeon).", "Our DFT code, PBEsol+U search for the lowest filling of the orbitals, 2 runs (24 atoms, 12 k-points, spin-polarised, light settings): 10 s to 2.5 min each on 4 vCPUs (Intel Xeon).", "Our DFT code, PBEsol+U relaxation (24 atoms, 72 k-points, spin-polarised, 6 steps): 93 s on 16 vCPUs (Intel Xeon).", "Our DFT code, PBEsol+U single point with band energies, 3 runs (24 atoms, 120 k-points, spin-polarised): from 32 s (bands at 17 k-points) to 1.9 min (bands at 149 k-points) on 16 vCPUs (Intel Xeon), summing to 3.1 min.", "Our DFT code, PBEsol+U DFPT permittivity and Born charges with their ground state (24 atoms, 120 k-points, 240-point k-mesh for the field's response in a reduced basis, spin-polarised): 7.1 min on 32 vCPUs (Intel Xeon).", "phonopy, phonon spectrum and thermal properties from given force constants (12 atoms): 10 s on 4 vCPUs (Intel Xeon).", "phonopy, phonon density of states from given force constants (12 atoms): 4 s on 4 vCPUs (Intel Xeon).", "Together these used 206 vCPU-hours."]}}